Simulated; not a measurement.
{"formula": "Ba2SiTe2Se2", "space_group": "P2_1/m", "property": "lattice thermal conductivity", "of": {"temperature_K": 600}, "method": {"name": "the phonons' Boltzmann equation with three-phonon, four-phonon and isotope scattering, and wave-like tunnelling between branches, on forces from r²SCAN+rVV10", "program": "The DFT code, phono3py 4.13 and FourPhonon 1.3, with our own scripts for the force constants", "known_error": "In our test of r²SCAN near 300 K on 7 crystals with such strongly damped phonons, it was typically a factor of 1.4 from the measured value, and mostly too low."}, "notes": ["Te and Se are ordered here on sites with like surroundings, over which a real sample may mix them at random. The conductivity is the ordered model's. Scattering by disorder is left out, so the disordered alloy's may be several times lower, above all where it mixes unlike masses.", "The conductivity is a mean over directions, for the perfect lattice as it is at 0 K, whether or not that survives to this temperature.", "The force constants were fitted to the forces in 100 randomly displaced supercells, with Born charges found by perturbation theory with r²SCAN.", "The strongest bonds set the cubic forces' share, which says little of a loosely held atom.", "The carriers' medians are weighted by the heat that each mode carries, and that of the free path needn't be the product of the other two. These medians follow whichever modes still carry the heat, so more scattering can raise them.", "Branches are counted from the lowest at each wavevector.", "The phonons' mesh has 567 wavevectors, and a listed mode's share of the heat is that of all its equivalent wavevectors together. The modes nearest Γ also stand for the longer waves that the mesh misses, so their shares, and those of the lowest frequencies, depend on the mesh. The four-phonon rates are sampled at random, so the lifetime and share of a mode that is scattered mostly that way can be far off.", "Tunnelling between branches is in the conductivity, and is left out of the shares of the heat and of the medians.", "An element's sites are numbered in the order in which the structure lists them.", "Wavevectors q are in the reciprocal axes of the conventional cell.", "The values leave out spin–orbit coupling.", "The remaining notes are on the crystal's structure and ground state.", "The gap in r²SCAN+rVV10 is typically 20 to 30% too narrow, by our tests.", "With spin–orbit coupling a gap in r²SCAN+rVV10 is usually too narrow, so it needn't be nearer the real one than the gap without."], "caution": "Some of these results are doubtful; see the notes after them.", "structure": {"cell": {"a": 7.318, "b": 7.169, "c": 9.363, "beta": 108.69}, "sites": [["Ba", "2e", 0.2111, 0.25, 0.0485], ["Ba", "2e", 0.2442, 0.25, 0.5628], ["Si", "2e", 0.7959, 0.25, 0.2057], ["Te", "2e", 0.6019, 0.25, 0.3835], ["Te", "2e", 0.6282, 0.25, 0.9261], ["Se", "4f", 0.0037, 0.4998, 0.7393]], "relaxed_in": "r²SCAN+rVV10", "starting_structure": "a calculated one from the Open Quantum Materials Database"}, "values": {"conductivity_W_per_m_K": 0.59, "conductivity_by_axis_W_per_m_K": {"a": 0.52, "b": 0.7, "c": 0.57}, "principal_conductivities_W_per_m_K": [0.5, 0.58, 0.7], "isotopically_pure_conductivity_W_per_m_K": 0.59, "conductivity_in_100_nm_grains_W_per_m_K": 0.52, "conductivity_by_axis_within_one_100_nm_grain_W_per_m_K": {"a": 0.44, "b": 0.63, "c": 0.49}, "frequency_below_which_heat_is_carried_in_100_nm_grains_cm-1": {"50%": 31, "90%": 99}, "percent_of_heat_by_the_lowest_three_branches_in_100_nm_grains": 68, "lattice_thermal_diffusivity_mm2_per_s": 0.48, "isochoric_heat_capacity_MJ_per_m3_K": 1.23, "heat_carriers": {"median_free_path_nm": 8.9, "median_speed_km_per_s": 1.6, "median_lifetime_ps": 4.9, "percent_of_heat_capacity_that_carries_half_the_heat": 1.1}, "frequency_below_which_heat_is_carried_cm-1": {"50%": 28, "90%": 90}, "percent_of_heat_by_frequency_cm-1": {"0 to 20": 31, "20 to 40": 40, "40 to 60": 12, "60 to 80": 4, "80 to 100": 4, "100 to 120": 4, "over 120": 4}, "percent_of_heat_by_branch": {"1": 30, "2": 22, "3": 21, "4": 5, "5": 2, "6": 1, "7 to 42": 20}, "modes_that_carry_the_most_heat": [{"branch": 3, "at": "q = (1/9, 0, 0)", "equivalent_wavevectors": 2, "frequency_cm-1": 15, "speed_km_per_s": 2.8, "lifetime_ps": 26, "percent_of_heat": 2.4}, {"branch": 2, "at": "q = (0, 0, 1/7)", "equivalent_wavevectors": 2, "frequency_cm-1": 10, "speed_km_per_s": 2.8, "lifetime_ps": 21, "percent_of_heat": 2.0}, {"branch": 3, "at": "q = (1/9, 1/9, 0)", "equivalent_wavevectors": 4, "frequency_cm-1": 22, "speed_km_per_s": 2.9, "lifetime_ps": 11, "percent_of_heat": 2.0}, {"branch": 3, "at": "q = (0, 0, 1/7)", "equivalent_wavevectors": 2, "frequency_cm-1": 17, "speed_km_per_s": 3.2, "lifetime_ps": 14, "percent_of_heat": 1.8}, {"branch": 1, "at": "q = (1/9, 0, −1/7)", "equivalent_wavevectors": 2, "frequency_cm-1": 8, "speed_km_per_s": 1.7, "lifetime_ps": 45, "percent_of_heat": 1.7}, {"branch": 1, "at": "q = (0, 1/9, 0)", "equivalent_wavevectors": 2, "frequency_cm-1": 8, "speed_km_per_s": 1.5, "lifetime_ps": 54, "percent_of_heat": 1.6}, {"branch": 1, "at": "q = (0, 1/9, 1/7)", "equivalent_wavevectors": 4, "frequency_cm-1": 13, "speed_km_per_s": 2.1, "lifetime_ps": 17, "percent_of_heat": 1.5}, {"branch": 1, "at": "q = (1/9, 0, 0)", "equivalent_wavevectors": 2, "frequency_cm-1": 8, "speed_km_per_s": 1.4, "lifetime_ps": 58, "percent_of_heat": 1.5}], "heat_capacity_weighted_anharmonic_linewidth_percent_of_frequency": 5.0, "cubic_forces_at_classical_thermal_displacements_percent_of_harmonic": 27, "four_phonon_percent_of_heat_carrying_phonons_scattering": 16, "tunnelling_percent_of_conductivity": 22}, "ground_state": {"method": "r²SCAN+rVV10", "program": "dft", "energy_above_hull_meV_per_atom": 0, "magnetic_order": "none"}, "notes_on_the_results": {"notes": ["The direction of the lowest principal value lies 12° from the normal to b and c.", "The conductivity would be 20% higher without four-phonon scattering, and unchanged in the relaxation-time approximation.", "Our own correction for the longest sound waves, which phono3py's mesh samples poorly, gives 10% of the conductivity.", "The grains' walls are taken to scatter every phonon. The conductivity in grains includes 0.13 W/(m K) of tunnelling, which was calculated again with the walls' scattering added to the modes' widths. The values by axis within one grain include tunnelling.", "Tunnelling isn't calculated again for the mean values without four-phonon scattering and with one isotope of each element, but is held at 0.13 W/(m K).", "By the fitted force constants, the lowest optical mode at Γ is 37 cm⁻¹, with 44% of its kinetic energy on Ba (28% on Ba2 and 16% on Ba1), 37% on Te (24% on Te1 and 13% on Te2) and 17% on Se; and the lowest mode of the waves that double the cell, at q = (1/2, 0, 1/2), is 20 cm⁻¹, with 40% of its kinetic energy on Te (22% on Te2 and 18% on Te1), 35% on Ba (19% on Ba2 and 16% on Ba1) and 20% on Se. Under 40 cm⁻¹ the fit can be off by tens of cm⁻¹, and can hide a weak instability. A mode can be low because its atoms are heavy, so these shares needn't show which atom is held most loosely.", "At 600 K its phonons are strongly damped. Heat then also shifts their frequencies, which is left out, and can change the value by a third or more.", "A separate calculation of its harmonic spectrum, by frozen waves, found no imaginary mode at its own wavevectors."]}, "run_times": {"this_property": ["Drawing of randomly displaced supercells: 2 s on 4 vCPUs (AMD EPYC).", "r²SCAN+rVV10 single point, 104 runs: from 10 s (42 atoms, 4 k-points) to 50 s (70 atoms, 12 k-points) on 16 vCPUs (AMD EPYC), summing to 34 min.", "r²SCAN DFPT permittivity and Born charges with their ground state (14 atoms, 36 k-points, further k-points of its own for the field's response): 52 s on 16 vCPUs (AMD EPYC).", "phono3py and FourPhonon, phonon Boltzmann transport with three-phonon scattering and randomly sampled four-phonon processes, after a fit of force constants to given forces (14 atoms, 567 three-phonon q-points): 5.7 min on 16 vCPUs (AMD EPYC).", "Together these used 11 vCPU-hours."]}}